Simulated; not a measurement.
{"formula": "Y2IrPd3Ge4", "space_group": "P4mm", "property": "electric field gradients and quadrupole couplings", "method": {"name": "r²SCAN", "program": "our DFT code", "known_error": "These runs use's own PAW data, which differ from the ground state's."}, "notes": ["The gradients are for atoms at rest. Vzz is the tensor's principal value of largest size. A coupling is the size of eQVzz/h, for the isotope's tabulated quadrupole moment Q (Stone, IAEA, INDC(NDS)-0833, 2021). A site's number counts its element's sites in the structure's order.", "Spin–orbit coupling is left out, which can move the gradients at and beside Ir. In our tests it moved some heavy elements' by next to nothing, and Bi's in Bi₂Se₃ by over half."], "caution": "Some of these results are doubtful; see the notes after them.", "values": {"sites": {"Y1": {"Vzz_1e21_V_per_m2": 2.08, "asymmetry": 0.0}, "Y2": {"Vzz_1e21_V_per_m2": 3.58, "asymmetry": 0.0}, "Ir": {"Vzz_1e21_V_per_m2": 1.97, "asymmetry": 0.0, "Vzz_axis": "along c (towards a neighbouring Ge)", "isotope": "191Ir", "quadrupole_coupling_size_MHz": 38.9, "highest_NQR_line_MHz": 19.4}, "Pd1": {"Vzz_1e21_V_per_m2": null}, "Pd2": {"Vzz_1e21_V_per_m2": 2.24, "asymmetry": 0.24, "isotope": "105Pd", "quadrupole_coupling_size_MHz": 35.7, "highest_NQR_line_MHz": 10.6}, "Ge1": {"Vzz_1e21_V_per_m2": -4.39, "asymmetry": 0.0, "isotope": "73Ge", "quadrupole_coupling_size_MHz": 20.8, "highest_NQR_line_MHz": 3.47}, "Ge2": {"Vzz_1e21_V_per_m2": null}, "Ge3": {"Vzz_1e21_V_per_m2": 8.73, "asymmetry": 0.43, "isotope": "73Ge", "quadrupole_coupling_size_MHz": 41.4, "highest_NQR_line_MHz": 6.79}}}, "structure": {"cell": {"a": 4.253, "c": 10.063}, "sites": [["Y", "1a", 0, 0, 0], ["Y", "1b", 0.5, 0.5, 0.5111], ["Ir", "1a", 0, 0, 0.6327], ["Pd", "1b", 0.5, 0.5, 0.8846], ["Pd", "2c", 0.5, 0, 0.2579], ["Ge", "1a", 0, 0, 0.3944], ["Ge", "1b", 0.5, 0.5, 0.1255], ["Ge", "2c", 0.5, 0, 0.7556]], "relaxed_in": "r²SCAN", "starting_structure": "a guess, made by putting other elements into another crystal's structure, and relaxing or resizing it with learned potentials"}, "ground_state": {"method": "r²SCAN", "program": "our DFT code", "energy_above_hull_meV_per_atom": 29, "magnetic_order": "none"}, "notes_on_the_results": {"notes": ["In 10²¹ V/m², Vzz comes out as −0.13 (asymmetry 0.00) at Pd1 and −0.19 (asymmetry 0.00) at Ge2. That isn't given as a value, since it changes much with the k-points.", "At Ir, a coarser mesh of k-points changes the gradient by 18%.", "By Löwdin's projections in our DFT code, Ir's d orbitals hold 8.14 electrons, and dxy + dx²−y² − (dxz + dyz)/2 − dz² is −0.05, with z along the axis of Vzz. These counts move charge from anions to cations, so they compare only between sites with like neighbours, and to about 0.03 electron. A positive imbalance makes Vzz more positive, but uneven p orbitals, which aren't counted, often outweigh it.", "The gradient at Pd2 is what is left of large parts that cancel. In our repeats of gradients over 0.3 × 10²¹ V/m² that passed our other checks, our DFT code's and VASP's sizes differed by over a quarter at 3 of 36 sites of Pd.", "The gradient at Ir is less sure than the known error says.", "At Y1, Y2, Pd2, Ge1 and Ge3, a coarser mesh of k-points may change the gradient by up to a quarter, or by 0.04 × 10²¹ V/m² where it is small."]}, "run_times": {"this_property": ["Our DFT code, r²SCAN single point with electric field gradients (10 atoms, 2,250 k-points): 76 s on 4 vCPUs (Intel Xeon).", "Our DFT code, r²SCAN single point with electric field gradients on a coarser k-mesh as a check (10 atoms, 1,024 k-points): 76 s on 4 vCPUs (Intel Xeon).", "Our DFT code, r²SCAN single point (10 atoms, 486 k-points): 46 s on 4 vCPUs (AMD EPYC).", "Together these used 13 vCPU-minutes."]}}